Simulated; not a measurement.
{"property": "migration barrier, by several methods", "host": "CdTe", "host_structure": "zinc-blende", "defect": "interstitial K", "charge": 1, "unpaired_electrons": 0, "definition": "The highest point of the lowest path that was found on which the guest can travel without end in at least one direction, counted from the defect's lowest form (a form is a relaxed local minimum), at a fixed charge and spin. As for diffusion in equilibrium, the path needn't pass through that form, though a guest that starts there has to get out of it first. The guest may take a host atom's site while that atom stays beside it (within 3.3 Å for the lowest form, unless the path has a lower one, and about 4.7 Å on the way, or 0.3 Å more in the larger cell). It leaves out the energy to form the defect, and any trapping at others. That path is r²SCAN's, for travel in all three dimensions. Only this charge was tried. It needn't be the stable one at a given Fermi level.", "in_every_method": "The structures are r²SCAN's, in fixed supercells on the host's r²SCAN lattice, and the other methods' values are at those. A method shares the doubts of those that it builds on. There is no zero-point, thermal or spin–orbit term, and the two functionals have no added dispersion term. The values are for supercells with no spin polarisation, and a state with opposite moments on two parts of the defect can be lower. A charged cell has a uniform background, and no correction, which would nearly cancel in a barrier.", "check_against_measurements": "Only the two functionals were set against measurements of anything like this defect. The search can miss a lower form or path, which no later method would mend, and a measured barrier can include trapping or be along a harder direction.", "methods": [{"method": "r²SCAN", "program": "dft", "how": "Plane-wave PAW DFT, on the host's r²SCAN lattice, with the supercell fixed and all atoms free. Forms were relaxed from many starts and joined by climbing-image elastic bands, in r²SCAN at 420 eV, in 64 sites with 2×2×2 k-points. The search then went on from its low forms and hops in 128 sites with one mean-value k-point. In all it took 42 relaxations and 12 bands in r²SCAN. r²SCAN's barrier is from single points on the deciding structures, at 520 eV with 2×2×2 k-points. Those runs were made earlier, and aren't among the times below.", "known_error": "It missed 10 loosely measured barriers of interstitials, most in nitrides, by 0.43 eV on average (at worst 1.15 too low).", "barrier_eV": 0.97}, {"method": "HSE06", "program": "dft", "how": "r²SCAN's value, plus the change from r²SCAN to HSE06 in self-consistent single points, in 64 sites at 520 eV with 2×2×2 k-points.", "known_error": "With its own structures it did about as well as r²SCAN on those.", "barrier_eV": 0.96}, {"method": "RPA+ on r²SCAN's orbitals", "program": "dft", "how": "r²SCAN's value, plus the change from r²SCAN to exact exchange with random-phase correlation and a local short-range correction, evaluated once on r²SCAN's orbitals. That is for the whole cell of 64 sites at 500 eV, without the cores' correlation, at the one k-point (½, ½, 0).", "known_error": "It wasn't checked on this sort of defect, and was no nearer than r²SCAN to other guests' measured barriers. Another k-point moved its change by up to 0.24 eV in a test with a small gap, and by 0.03 or less in four others.", "barrier_eV": 0.94, "each_run_with_its_scf": ["64.7 minutes on 32 vCPUs, with 42 GiB", "74.1 minutes on 32 vCPUs, with 42 GiB"]}, {"method": "RPA+ on HSE06's orbitals", "program": "dft", "how": "HSE06's value, plus the change from HSE06 to exact exchange with random-phase correlation and a local short-range correction, evaluated once on HSE06's orbitals. That is for the whole cell of 64 sites at 500 eV, without the cores' correlation, at the one k-point (½, ½, 0).", "known_error": "It wasn't checked on this sort of defect, and was no nearer than r²SCAN to other guests' measured barriers. Other k-points moved its change by up to 0.05 eV in five hops in Si and Ge.", "barrier_eV": 0.95, "each_run_with_its_scf": ["58.6 minutes on 60 vCPUs, with 51 GiB", "126.8 minutes on 60 vCPUs, with 51 GiB"]}, {"method": "CCSD(T) embedded in RPA+", "program": "dft", "how": "The value in RPA+ on HSE06's orbitals, plus the change when coupled cluster with singles, doubles and perturbative triples replaces it for a region around the defect, in the same cell and at the same k-point. It keeps about 8 to 11 virtual natural orbitals for each occupied one, with an MP2 correction for more. The rest of the crystal stays in RPA+.", "known_error": "It wasn't checked on this sort of defect, and was no nearer than r²SCAN to other guests' measured barriers. A larger region or more virtual orbitals moved it by up to 0.03 eV in five simple closed-shell hops.", "why_null": "It wasn't run, since a region of whole shells, with all the nearest neighbours of the atoms that change, would have over about 48 occupied orbitals, the limit that was set for these machines' memory.", "barrier_eV": null}], "structures": {"about": "r²SCAN's places in the smaller cell, in Å, of the atoms near the change, at the minimum and then at the saddle, where like atoms are paired by nearness. The saddle needn't lie beside the minimum, so the arrows needn't show a single hop, and an atom's periodic image may be nearer to the guest than the place that is shown.", "unit_cell_ang": [[6.557, 0.0, 0.0], [0.0, 6.557, 0.0], [0.0, 0.0, 6.557]], "supercell_ang": [[0.0, 0.0, 13.115], [13.115, 0.0, 0.0], [0.0, 13.115, 0.0]], "atoms": ["K 0.00 0.00 0.00 → 1.19 1.10 0.57", "Cd 1.80 1.81 -1.80 → 0.90 2.59 -2.25", "Te 3.38 3.39 -3.38 → 3.32 3.36 -3.29", "Te 0.01 0.00 -3.30 → 0.02 0.08 -3.20", "Te -0.01 3.30 0.00 → -0.42 3.68 0.00", "Te 3.30 0.00 0.00 → 3.73 -0.44 0.06", "Cd -1.81 -1.80 -1.81 → -1.64 -1.61 -1.57", "Cd -1.80 1.81 1.81 → -1.86 1.64 1.82", "Cd 1.81 -1.81 1.80 → 1.93 -1.90 1.71", "Te -0.01 0.00 3.30 → -0.02 -0.12 3.26"]}, "run_times": ["r²SCAN single point, in the DFT code, 2 runs (65 atoms): 55 to 58 s each on 16 vCPUs (AMD EPYC).", "HSE06 single point, in the DFT code, 2 runs (65 atoms): 437 to 443 s each on 16 vCPUs (AMD EPYC).", "RPA+ single point on r²SCAN's orbitals, in the DFT code, 2 runs (65 atoms): 3,880 to 4,450 s each on 32 vCPUs (AMD EPYC).", "RPA+ single point on HSE06's orbitals, in the DFT code, 2 runs (65 atoms): 3,518 to 7,607 s each on 60 vCPUs (AMD EPYC, Intel Xeon)."]}